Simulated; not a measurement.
{"formula": "Sr4Hf3IrO12", "space_group": "P-1", "property": "relaxed structure and formation energy", "method": {"name": "r²SCAN", "program": "Our DFT code, and our DFT code for spin–orbit coupling, in r²SCAN's locally collinear form", "known_error": "On oxides and halides in our tests, it missed measured formation enthalpies by 0.07 eV per atom and volumes by 1% on average. Its competing phases and elements may have used any of our builds. Put on one zero, their energies agreed within 0.13 meV per atom in nine of ten, but about one magnetic run in fifty ended in another state."}, "notes": ["A learned potential took the relaxation's first steps, and DFT finished it. No distortion of lower symmetry was looked for, except any that an order of spins or orbitals brings, so the crystal may be unstable against one.", "The values with spin–orbit coupling rest on a further run, with no atom moved and the spins started along c. All the others leave it out. In our tests on six compounds, our DFT code and VASP differed by 0.01 eV per atom on average in the coupling's effect on the formation energy.", "The hull is built from a list of measured and predicted phases of these elements, in the same method. Most of those were relaxed by a learned potential and then loosely by DFT, which in a few left the potential's cell as it was.", "In our tests the cohesive energies of 22 transition metals missed by 0.4 eV per atom on average, and a compound carries its elements' errors in proportion.", "A label such as Sr1 counts that element's sites, in the structure's order.", "The formation energy is relative to fcc Sr (ferromagnetic in r²SCAN, unlike the real metal; the moments lower that metal by about 8 meV per Sr atom), hcp Hf, fcc Ir and O₂ molecules.", "Our list of phases has no other structure of this formula, so none was compared.", "Its two gaps alone don't show whether spin–orbit coupling has inverted the bands.", "Without a U, r²SCAN can turn an insulating oxide or halide with moments into a metal.", "The magnetic orders were compared without spin–orbit coupling, which is strong on Ir, and can change which is lowest.", "r²SCAN can give a metal moments that are too large, or that the real one lacks, and can choose the wrong order."], "caution": "Some of these results are doubtful; see the notes after them.", "structure": {"cell": {"a": 5.724, "b": 5.728, "c": 8.111, "alpha": 89.91, "beta": 90.11, "gamma": 90.4}, "sites": [["Sr", "2i", 0.0231, 0.5016, 0.2571], ["Sr", "2i", 0.4819, 0.0042, 0.7439], ["Hf", "1a", 0, 0, 0], ["Hf", "1b", 0, 0, 0.5], ["Hf", "1e", 0.5, 0.5, 0], ["Ir", "1h", 0.5, 0.5, 0.5], ["O", "2i", 0.0055, 0.9402, 0.7496], ["O", "2i", 0.2062, 0.2945, 0.9677], ["O", "2i", 0.2387, 0.2722, 0.531], ["O", "2i", 0.2681, 0.7661, 0.4714], ["O", "2i", 0.2946, 0.7943, 0.028], ["O", "2i", 0.4876, 0.4422, 0.2545]], "relaxed_in": "r²SCAN", "before_relaxation": {"source": "a guess, made by putting other elements into another crystal's structure, and relaxing or resizing it with learned potentials", "space_group": "P-1", "cell": {"a": 5.722, "b": 5.724, "c": 8.127, "alpha": 89.98, "beta": 89.9, "gamma": 89.93}, "sites": [["Sr", "2i", 0.0179, 0.5001, 0.2565], ["Sr", "2i", 0.485, 0.0007, 0.7435], ["Hf", "1a", 0, 0, 0], ["Hf", "1b", 0, 0, 0.5], ["Hf", "1e", 0.5, 0.5, 0], ["Ir", "1h", 0.5, 0.5, 0.5], ["O", "2i", 0.0118, 0.9447, 0.7498], ["O", "2i", 0.2011, 0.2988, 0.9737], ["O", "2i", 0.2422, 0.2643, 0.5256], ["O", "2i", 0.2649, 0.7583, 0.4717], ["O", "2i", 0.2988, 0.7991, 0.0274], ["O", "2i", 0.491, 0.4477, 0.2534]]}}, "values": {"formation_energy_eV_per_atom": -3.19, "energy_above_hull_meV_per_atom": 10, "cohesive_energy_eV_per_atom": 6.56, "band_gap_eV": 0.0, "states_at_fermi_level_per_eV_per_atom": 0.09, "unenhanced_sommerfeld_coefficient_mJ_per_K2_per_mol_of_atoms": 0.2, "density_g_per_cm3": 7.93, "volume_Å3_per_atom": 13.3, "magnetic_order": "ferromagnetic", "kind_of_order_is_decided_in_this_method": false, "net_moment_μB_per_formula_unit": 1.0, "formation_energy_with_spin_orbit_eV_per_atom": -3.202, "band_gap_with_spin_orbit_eV": 0.09, "dimensions_of_bonding": 3, "is_polar": false, "nearest_neighbours_Å": {"Ir–O": 1.99, "Hf–O": 2.05, "Sr–O": 2.52}, "neighbours": {"Sr1 and Sr2": "11 O at 2.52 to 3.20 Å [1 more O at 3.39 to 3.41 Å]", "Hf1, Hf2 and Hf3": "6 O at 2.05 to 2.09 Å [HfO₆ octahedron]", "Ir": "6 O (2 at 1.99, 2 at 2.02 and 2 at 2.04 Å) [IrO₆ octahedron]", "O1 and O5": "2 Hf at 2.05 to 2.08 Å (156 to 161° apart) and 3 Sr at 2.52 to 3.02 Å", "O2": "2 Hf at 2.06 and 2.07 Å (155° apart) and 3 Sr (1 at 2.53, 1 at 2.84 and 1 at 2.93 Å)", "O3 and O4": "1 Ir at 1.99 to 2.04 Å, 1 Hf at 2.06 to 2.08 Å (Ir–O–Hf 164 to 165°) and 4 Sr at 2.61 to 3.18 Å", "O6": "1 Ir at 2.02 Å, 1 Hf at 2.09 Å (Ir–O–Hf 161°) and 3 Sr (1 at 2.56, 1 at 2.68 and 1 at 3.08 Å)"}, "shortest_distances_of_other_pairs_Å": {"Sr–Ir": 3.36, "Sr–Hf": 3.39, "Sr–Sr": 3.95}, "lowest_mixture_of_other_formulas": [{"formula": "SrHfO3", "space_group": "Pnma", "share_of_atoms": 0.75, "formation_energy_eV_per_atom": -3.652, "structure_is_from": "the Materials Project"}, {"formula": "SrIrO3", "space_group": "Cmcm", "share_of_atoms": 0.25, "formation_energy_eV_per_atom": -1.845, "structure_is_by_analogy": true}], "energy_above_that_mixture_meV_per_atom": 10}, "notes_on_the_results": {"notes": ["The states at the Fermi level are averaged over about 0.1 eV. Its bands overlap so little that this average may be what gives it most of them, so they and the Sommerfeld coefficient are only rough.", "Another state ties with parallel spins, which are shown by convention.", "Through its 11 O, each Sr shares faces with 5 Sr, 4 Hf and 2 Ir, edges with 1 Sr and 2 Hf, and corners with 10 Sr. Through its 6 O, Hf1 shares faces with 4 Sr, edges with 4 Sr, and corners with 6 Hf (Hf–O–Hf 155 to 161°). Through its 6 O, Hf2 shares faces with 8 Sr, and corners with 2 Hf (Hf–O–Hf 161°) and 4 Ir. Through its 6 O, Hf3 shares faces with 4 Sr, edges with 4 Sr, and corners with 4 Hf (Hf–O–Hf 155 to 156°) and 2 Ir. Through its 6 O, Ir shares faces with 8 Sr, and corners with 6 Hf.", "The relaxed crystal is itself among the listed phases, one built by analogy with a form of Sr₄Ti₃IrO₁₂.", "The magnetic order is undecided, since the lowest states are too close to rank with confidence.", "It has no gap, as the valence and conduction bands overlap, by at least 0.05 eV.", "Spin–orbit coupling takes its largest spin moment from 0.48 to 0.03 μB.", "The run with the coupling has a gap of 0.09 eV, and the ground state has none without it, where one under 0.05 eV counts as none. The spins' common axis was held where it started, and another may be lower in energy.", "With spin–orbit coupling, Ir's spin density can point many ways within each atom, and r²SCAN has no unique form for that. The run with it takes the locally collinear form, which follows the spin's direction at each point. The gap and Ir's spin can depend strongly on that choice, and on the code. The projected form, which is our DFT code's default and takes only the spin along one axis, tends to give narrower gaps, and the multicollinear form wider ones. None is known to be the most accurate. We haven't tested this form's energies or densities of states against another code."]}, "run_times": {"relaxation_and_ground_state": ["The learned potential PET-MAD, first guess at the structure, which DFT may not use (20 atoms): 13 s on 4 vCPUs (AMD EPYC).", "Our DFT code, r²SCAN single point, 20 runs: from 9 s (20 atoms, 64 k-points, light settings) to 3.4 min (40 atoms, 180 k-points, spin-polarised) on 16 vCPUs (AMD EPYC), summing to 12 min.", "Our DFT code, r²SCAN relaxation, 2 runs (20 atoms, 150 k-points): 37 s (6 steps) and 3.5 min (spin-polarised, 10 steps) on 16 vCPUs (AMD EPYC).", "Our DFT code, r²SCAN single point with band energies, 3 runs (20 atoms, 360 k-points, spin-polarised): from 71 s (bands at 14 k-points) to 2.4 min (bands at 388 k-points) on 16 vCPUs (AMD EPYC), summing to 5.7 min.", "Our DFT code, r²SCAN single point with band energies (20 atoms, 64 k-points, bands at 20 k-points, with the density of states on a finer mesh, spin-polarised): 7.3 min on 16 vCPUs (Intel Xeon).", "Our DFT code, r²SCAN+SOC single point with band energies (20 atoms, 64 k-points, bands at 20 k-points, with a search for the band edges over many further k-points, with the density of states on a finer mesh): 8.5 min on 16 vCPUs (Intel Xeon).", "Together these used 10 vCPU-hours."]}}